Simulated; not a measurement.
{"formula": "Al2AmTe4", "space_group": "P4/nbm", "property": "orbital make-up of the electronic states", "method": {"name": "r²SCAN+rVV10, with Löwdin's projections of the states", "program": "our DFT code", "known_error": "In our tests on 61 crystals, our DFT code and VASP agreed within 0.05 eV on a centre and 1 point on a share nine times in ten, but another choice of orbitals often changes a share by 10 to 60% of itself, and typically moves a centre by 0.1 eV, or by 0.3 for an early metal's d and 0.7 for a metal's p."}, "notes": ["Our DFT code projects the states on free atoms' orbitals, made orthogonal by Löwdin's method, and our own script averages over energy, so counts and shares are approximate.", "A shell's centre is the mean energy of the middle 80% of its filled states, over all its element's atoms, and its marks are the means around their 10% and 90% points. Its count includes its share of the bonds, so a formally empty shell has one too.", "Energies are from the valence-band top, and states are counted down to −12 eV, or −17 for Al 3p, Am 6d, Te 5s and Te 5p. A shell may have gaps between its marks, so its centre is a mean and needn't be a level. Weight in a distant band can pull a mark far out, and the centre too.", "In reality the 5f states of Am are much changed by spin–orbit coupling and by correlation, which are left out, so their figures are only a rough guide.", "The shares of the highest filled and the lowest empty state are means over any states that are degenerate with them. Those within 0.3 eV can differ, since a flatter band nearby can outweigh that state.", "The d shell of Am is wide enough to take in part of the neighbours' states, so its weight in the filled states can be too high.", "These states are calculated without spin–orbit coupling, which would split Te 5p, and could mix or swap the make-up of the band edges.", "The remaining notes are on the crystal's structure and ground state.", "Nearly all the compounds of Am from which the hull is built are copies of like elements' compounds, so a missing competing phase is likelier than usual.", "A partly filled 5f shell has several states in r²SCAN, and a calculation can end in one that is up to 0.1 eV per atom above the lowest, with another gap and another ranking of the magnetic orders. In our tests against measurement, r²SCAN bound trivalent americium too weakly, by about 0.8 eV for each Am atom, and tetravalent by 0.4. So it can make americium divalent where it really isn't.", "The ground state's moments on americium are the spins alone, without the orbital moments that spin–orbit coupling brings. In trivalent americium, the usual kind, the orbital moment cancels the spin, so americium may really have no moment.", "With spin–orbit coupling a gap in r²SCAN+rVV10 is usually too narrow, so it needn't be nearer the real one than the gap without.", "r²SCAN+rVV10 can choose the wrong magnetic order, or give one to a crystal that really has none."], "caution": "Some of these results are doubtful; see the notes after them.", "structure": {"origin_choice": 2, "cell": {"a": 8.125, "c": 6.72}, "sites": [["Al", "2c", 0.75, 0.25, 0], ["Al", "2d", 0.75, 0.25, 0.5], ["Am", "2a", 0.25, 0.25, 0], ["Te", "8m", 0.0735, 0.9265, 0.2486]], "relaxed_in": "r²SCAN+rVV10", "starting_structure": "a guess, made by putting other elements into another crystal's structure, with its cell estimated from like compounds, by learned potentials and a fit to DFT's volumes"}, "values": {"filled_shells": {"Al 3p": {"electrons_per_atom": 1.8, "centre_eV": null, "lower_mark_eV": null, "upper_mark_eV": -2.6}, "Am 6d": {"electrons_per_atom": 1.5, "centre_eV": null, "lower_mark_eV": null, "upper_mark_eV": -2.0}, "Am 5f": {"electrons_per_atom": 7.0, "centre_eV": -0.21, "lower_mark_eV": -0.4, "upper_mark_eV": -0.1}, "Te 5s": {"electrons_per_atom": 1.7, "centre_eV": -11.87, "lower_mark_eV": -12.8, "upper_mark_eV": -7.8}, "Te 5p": {"electrons_per_atom": 4.4, "centre_eV": -3.36, "lower_mark_eV": -5.8, "upper_mark_eV": -2.0}}, "shares_within_0.3_eV_of_the_valence_band_top_percent": {"Am 5f": 96, "Te 5p": 2, "Am 6d": 1, "the rest": 1}, "shares_within_0.3_eV_of_the_conduction_band_bottom_percent": {"Am 6d": 20, "Te 5p": 19, "Te 5s": 3, "Al 3p": 3, "Am 5f": 2, "the rest": 53}, "shares_of_the_highest_filled_state_percent": {"Am 5f": 84, "Te 5p": 14, "Am 6d": 1}, "shares_of_the_lowest_empty_state_percent": {"Te 5p": 18, "Am 6d": 17, "Te 5s": 2, "the rest": 63}, "other_spins_edge_below_the_valence_band_top_eV": 1.41, "other_spins_edge_above_the_conduction_band_bottom_eV": 0.21, "top_and_bottom_have_opposite_spins": false}, "ground_state": {"method": "r²SCAN+rVV10", "program": "our DFT code", "energy_above_hull_meV_per_atom": 0, "magnetic_order": "ferromagnetic", "kind_of_order_is_decided_in_this_method": false}, "notes_on_the_results": {"notes": ["Part of Al 3p lies far down, among the s bands, which pull its lower mark down to −12.2 eV, and can pull its centre too, which comes out at −6.05 eV, so neither is given as a value.", "Part of Am 6d lies far down, among the s bands, which pull its lower mark down to −12.1 eV, and can pull its centre too, which comes out at −4.76 eV, so neither is given as a value.", "The rest of the states lies in shells that aren't named, such as most elements' outer s, or in no orbital, as between the atoms. At the conduction-band bottom it is so large that the named shells are a poor description. Most metals' empty p shells aren't projected on, so their neighbours' counts and shares take in part of that weight.", "The remaining notes are on the crystal's structure and ground state.", "The magnetic order is undecided, since the lowest states are too close to rank with confidence.", "The gap depends on the order: in r²SCAN+rVV10 and on the same k-points, another state, with opposed spins and no net moment, has a gap that is 0.16 eV wider.", "In r²SCAN+rVV10, a gap as narrow as this crystal's is often half the real one, or less."]}, "run_times": {"this_property": ["Our DFT code, r²SCAN+rVV10 single point with density of states (14 atoms, 80 k-points, 441-point k-mesh for the density of states, spin-polarised): 88 s on 16 vCPUs (Intel Xeon)."]}}